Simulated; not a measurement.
{"material": "amorphous SiO₂/largely crystalline HfO₂ with an oxide layer of Nb, at 10.9×10¹⁴ cations/cm²", "family": "thinner and thicker dipole layers between amorphous silica and largely crystalline hafnia", "design": {"dopant": "Nb", "codopant": null, "share": 50, "cations": 12}, "added_cations_1e14_per_cm2": {"Nb": 10.88}, "method": "Learned potentials made this structure. NEP89 quenched the two films, and PET-MAD relaxed them, and then, with every mass set to 25 u, melted the middle of the stack at 5000 K, held it at 3200 K for 4.5 ps, cooled it to 1400 K in 9 ps and then to 100 K, and relaxed it. r²SCAN at 500 eV (PAW, Γ point, dipole correction) then relaxed it for up to 12 steps, towards 0.12 eV/Å. Atoms tagged 0 stayed where the potentials put them, and those tagged 2 moved as one body. The undoped stacks' and crystalline oxides' values were calculated beforehand in the DFT code, with the same PAW files. A threshold shift is the vacuum step of a blank, which is the same stack with a layer of HfO₂, less this stack's. The blank's layer has as many cations as this one. What HSE06 adds to the blank is taken from a blank with eight. No cell was tested for whether bonds still join the silica to the hafnia.", "check_against_measurements": "At this dose the method failed its check. With La, Al and Y, mean shifts from the blank were 0.37 V off, where predicting no shift gives 0.29, though the three came out in the measured order. From the stack with no layer, which wasn't the check's zero, they were 0.20 V off. The measured values were interpolated or scaled from other doses, and the other elements and quantities are unchecked at this one. No measured shift was compared for Nb.", "limits": "There is no silicon channel, gate metal or fixed charge, and the layer was put at the interface by hand. The potentials have no explicit long-range electrostatics. PET-MAD's energies favour large dipoles more than r²SCAN's do, so it probably exaggerates differences between layers. The slab's free faces can set its gap. The melt's height is fixed by an assumed volume for each oxide, which the added thickness mostly repeats.", "note": "This is one small glass. Its step scatters from glass to glass by 0.6 to 1.2 V, depending on the layer, so only the mean of many is a prediction. A state's shares are as the DFT code divides it among the atoms, and another division would give other shares.", "zero_of_the_shifts": "The blank only adds HfO₂ to HfO₂, which should shift nothing, yet its vacuum step lies 0.41 ± 0.05 V from that of the stack with no layer, for an unknown cause. So the zero of these shifts is unsure by about that much, and those from the blank were mostly more negative than the measured ones.", "threshold_shift_of_all_cells_V": {"mean": -0.447, "standard_error": 0.063, "cells": 127, "mean_from_the_stack_with_no_layer": -0.03}, "r2SCAN": {"vacuum_step_hafnia_less_silica_eV": -1.103, "slab_gap_eV": 2.837, "highest_filled_state_shares": {"Si": 0.0, "O": 0.94, "Hf": 0.06, "Nb": 0.0}, "lowest_empty_state_shares": {"Si": 0.01, "O": 0.31, "Hf": 0.01, "Nb": 0.67}, "threshold_shift_V": -0.521, "largest_force_left_eV_per_angstrom": 0.095, "dopants": {"Nb": {"effective_coordination_number": 4.59, "oxygen_bond_angstrom": 1.919, "share_of_its_oxygens_on_Si": 0.19, "share_of_its_oxygens_on_Hf": 0.44}}, "Si_O_Si_bridges": 44, "oxygens_on_one_Si": 8, "O_O_bonds": 0}, "structure_from_the_learned_potentials": {"cell_angstrom": [10.5, 10.5, 31.0], "elements": "Si Si O O O O Si Si O Si Si Si O O Si O O O O O Si Si Si O Si Si O O Si Si O Si O O O O O Si Si O O O O O O O O O O O Si O Si O O O Si O O O Si O O O O O O O O Si Si O O O O O Hf Hf Hf O O O Hf O O O O O Hf O Hf O Hf O O O O Hf O O Hf O Hf Hf Hf O O Hf Hf O Hf O O O O O Hf O O O O O Hf Hf Hf O Hf O Hf O O O O O O Hf O O O O O Hf O Hf Nb O O O O O Nb O O O O O Nb Nb O O O O Nb Nb O O Nb Nb O O O O O Nb O O O O O Nb O O Nb O O Nb", "tags": "111011101000100000101010100111110001000011100110010010100101111001100101112111111212122221212121122212221112112222121112212121122211112222221121111111111111111111111111111111111111111111", "positions_angstrom": [[1.261, 10.132, 12.171], [8.008, 1.145, 9.042], [1.914, 5.642, 9.324], [2.651, 1.291, 7.021], [0.494, 6.199, 12.882], [2.356, 6.878, 14.523], [2.082, 6.24, 13.058], [8.625, 1.405, 5.911], [0.104, 3.21, 19.88], [2.862, 2.906, 6.951], [1.826, 6.92, 8.304], [10.411, 3.842, 5.862], [4.044, 8.584, 10.422], [6.499, 3.457, 7.184], [7.624, 4.631, 7.229], [4.256, 3.054, 6.03], [7.015, 5.874, 6.405], [8.949, 10.359, 5.489], [2.256, 9.265, 13.135], [7.37, 8.236, 5.363], [8.88, 0.394, 11.951], [3.783, 0.12, 7.058], [3.264, 4.745, 9.563], [3.461, 9.398, 6.027], [7.045, 6.758, 11.16], [7.291, 8.768, 8.569], [8.755, 1.414, 7.554], [8.139, 7.058, 12.332], [9.627, 3.387, 12.236], [7.768, 4.017, 10.08], [7.544, 10.351, 12.745], [4.211, 7.097, 10.957], [2.096, 7.242, 5.158], [6.136, 8.044, 7.679], [7.091, 1.838, 5.425], [0.752, 3.408, 12.216], [9.135, 4.276, 6.774], [0.604, 6.722, 5.645], [6.324, 7.329, 6.216], [3.176, 3.6, 8.41], [1.218, 0.994, 13.016], [10.155, 9.839, 12.089], [7.255, 2.51, 9.623], [7.843, 4.937, 8.792], [9.776, 2.42, 5.279], [7.379, 7.803, 9.922], [1.672, 8.32, 9.1], [1.421, 3.504, 6.444], [3.222, 7.095, 7.481], [9.218, 3.774, 10.725], [3.409, 7.758, 6.003], [8.639, 8.682, 7.61], [1.615, 2.511, 13.226], [4.869, 7.239, 5.494], [2.864, 6.895, 11.821], [10.0, 7.893, 5.38], [8.78, 8.806, 5.962], [1.983, 10.268, 10.709], [7.026, 10.352, 8.817], [6.995, 5.114, 11.018], [3.857, 3.796, 12.471], [5.586, 7.081, 11.797], [3.614, 3.859, 10.882], [5.224, 0.85, 6.834], [3.758, 9.966, 8.519], [9.12, 1.885, 12.586], [4.356, 5.966, 9.771], [0.204, 5.249, 5.025], [0.657, 6.54, 7.262], [2.829, 9.328, 9.68], [5.748, 2.313, 6.312], [8.883, 0.632, 10.316], [3.66, 4.144, 15.531], [6.68, 2.123, 22.135], [8.054, 2.448, 25.97], [6.299, 9.419, 22.353], [7.286, 5.826, 20.364], [4.333, 4.567, 21.822], [4.716, 7.833, 21.914], [3.096, 1.341, 15.955], [8.74, 8.98, 19.16], [2.804, 5.952, 25.964], [10.379, 7.784, 21.864], [10.496, 2.45, 25.913], [8.276, 6.053, 15.29], [8.056, 5.946, 25.965], [2.797, 9.451, 25.967], [10.449, 7.703, 23.956], [9.2, 7.7, 25.543], [5.149, 1.989, 18.455], [6.614, 9.447, 24.442], [1.25, 2.372, 22.378], [9.201, 0.697, 25.545], [0.641, 8.228, 19.977], [7.727, 4.194, 24.153], [6.112, 7.699, 20.357], [8.538, 2.289, 18.564], [3.948, 0.699, 25.543], [5.2, 0.698, 23.958], [7.729, 0.695, 24.157], [2.286, 9.484, 20.304], [5.2, 7.697, 23.956], [3.948, 7.7, 25.54], [3.95, 4.2, 25.544], [10.406, 0.748, 21.878], [6.616, 3.854, 19.752], [6.073, 3.637, 16.591], [1.364, 5.952, 24.437], [7.716, 9.309, 20.824], [6.174, 5.761, 22.128], [6.614, 5.946, 24.442], [7.728, 7.699, 24.155], [5.2, 4.198, 23.96], [10.451, 0.699, 23.957], [1.233, 9.439, 22.218], [10.497, 5.952, 25.91], [4.702, 7.183, 18.818], [9.182, 9.517, 22.176], [4.09, 2.517, 21.626], [2.478, 7.703, 24.148], [2.479, 0.702, 24.151], [3.403, 7.752, 20.245], [6.613, 2.445, 24.443], [8.004, 2.627, 20.681], [1.361, 9.452, 24.438], [9.316, 2.462, 22.194], [5.095, 0.878, 21.835], [10.492, 9.452, 25.912], [1.364, 2.451, 24.44], [2.803, 2.451, 25.968], [6.198, 0.124, 19.972], [0.984, 0.584, 20.045], [0.674, 5.979, 22.302], [4.635, 5.246, 19.896], [5.239, 9.447, 25.91], [9.201, 4.196, 25.54], [5.245, 2.447, 25.916], [5.246, 5.951, 25.916], [8.049, 9.448, 25.975], [2.479, 4.201, 24.153], [3.581, 6.232, 22.409], [0.186, 4.029, 21.83], [10.45, 4.197, 23.954], [7.123, 7.078, 16.644], [5.238, 3.866, 18.39], [6.763, 8.478, 15.025], [9.036, 4.467, 13.279], [1.364, 5.031, 16.605], [8.332, 6.395, 18.472], [8.586, 7.279, 21.094], [2.985, 10.089, 14.763], [2.162, 4.447, 20.666], [3.303, 8.818, 15.903], [3.328, 6.61, 17.536], [1.051, 10.235, 15.304], [3.799, 9.763, 21.679], [1.972, 6.748, 16.346], [6.67, 10.179, 14.565], [3.222, 2.402, 12.982], [10.102, 0.078, 17.475], [0.996, 2.585, 17.686], [5.858, 8.525, 17.793], [9.908, 9.51, 15.71], [5.377, 4.478, 15.067], [4.825, 10.48, 14.118], [0.425, 5.861, 18.945], [5.367, 0.038, 18.176], [10.122, 1.412, 18.686], [1.244, 2.948, 14.752], [9.896, 8.049, 14.459], [3.248, 3.809, 18.095], [5.602, 6.214, 15.355], [5.321, 3.97, 13.167], [1.416, 4.321, 18.994], [8.71, 4.578, 21.038], [2.836, 4.827, 13.175], [8.788, 8.248, 16.838], [6.093, 0.304, 16.454], [6.005, 5.821, 17.977], [9.218, 6.385, 13.696], [8.567, 0.136, 15.149], [8.924, 0.748, 20.396], [2.3, 2.936, 16.3], [0.695, 7.948, 17.068], [3.64, 10.044, 18.7], [9.782, 7.62, 18.501]]}, "structure_after_r2SCAN": {"cell_angstrom": [10.5, 10.5, 31.0], "elements": "Si Si O O O O Si Si O Si Si Si O O Si O O O O O Si Si Si O Si Si O O Si Si O Si O O O O O Si Si O O O O O O O O O O O Si O Si O O O Si O O O Si O O O O O O O O Si Si O O O O O Hf Hf Hf O O O Hf O O O O O Hf O Hf O Hf O O O O Hf O O Hf O Hf Hf Hf O O Hf Hf O Hf O O O O O Hf O O O O O Hf Hf Hf O Hf O Hf O O O O O O Hf O O O O O Hf O Hf Nb O O O O O Nb O O O O O Nb Nb O O O O Nb Nb O O Nb Nb O O O O O Nb O O O O O Nb O O Nb O O Nb", "tags": "111011101000100000101010100111110001000011100110010010100101111001100101112111111212122221212121122212221112112222121112212121122211112222221121111111111111111111111111111111111111111111", "positions_angstrom": [[1.455, 10.034, 12.196], [8.058, 1.108, 9.045], [2.011, 5.666, 9.344], [2.651, 1.291, 7.021], [0.757, 6.001, 12.718], [2.537, 6.546, 14.51], [2.33, 5.976, 13.022], [8.625, 1.405, 5.911], [0.826, 2.936, 19.873], [2.862, 2.906, 6.951], [1.826, 6.92, 8.304], [10.411, 3.842, 5.862], [4.085, 8.488, 10.391], [6.499, 3.457, 7.184], [7.624, 4.631, 7.229], [4.256, 3.054, 6.03], [7.015, 5.874, 6.405], [8.949, 10.359, 5.489], [2.475, 9.078, 13.048], [7.37, 8.236, 5.363], [9.059, 0.281, 11.874], [3.783, 0.12, 7.058], [3.367, 4.753, 9.53], [3.461, 9.398, 6.027], [7.248, 6.731, 11.142], [7.291, 8.768, 8.569], [8.755, 1.414, 7.554], [8.377, 7.011, 12.282], [9.823, 3.26, 12.145], [7.926, 3.991, 10.073], [7.767, 10.182, 12.677], [4.403, 7.018, 10.899], [2.096, 7.242, 5.158], [6.136, 8.044, 7.679], [7.091, 1.838, 5.425], [0.943, 3.162, 12.173], [9.135, 4.276, 6.774], [0.604, 6.722, 5.645], [6.324, 7.329, 6.216], [3.176, 3.6, 8.41], [1.433, 0.821, 13.168], [10.354, 9.774, 12.035], [7.368, 2.486, 9.657], [7.843, 4.937, 8.792], [9.776, 2.42, 5.279], [7.494, 7.787, 9.891], [1.68, 8.317, 9.114], [1.421, 3.504, 6.444], [3.222, 7.095, 7.481], [9.414, 3.699, 10.633], [3.409, 7.758, 6.003], [8.639, 8.682, 7.61], [1.885, 2.346, 13.192], [4.869, 7.239, 5.494], [3.165, 6.652, 11.846], [10.0, 7.893, 5.38], [8.78, 8.806, 5.962], [2.137, 10.271, 10.731], [7.026, 10.352, 8.817], [7.209, 5.078, 11.06], [4.087, 3.592, 12.354], [5.777, 7.065, 11.732], [3.811, 3.832, 10.794], [5.224, 0.85, 6.834], [3.758, 9.966, 8.519], [9.253, 1.78, 12.49], [4.513, 5.932, 9.668], [0.204, 5.249, 5.025], [0.657, 6.54, 7.262], [2.883, 9.283, 9.683], [5.748, 2.313, 6.312], [8.99, 0.518, 10.244], [4.164, 3.965, 15.417], [7.46, 1.923, 22.111], [8.878, 2.22, 25.949], [7.092, 9.194, 22.336], [8.084, 5.58, 20.397], [5.205, 4.344, 21.85], [5.489, 7.667, 21.907], [3.526, 1.09, 15.744], [9.487, 8.84, 19.099], [3.628, 5.724, 25.942], [11.201, 7.547, 21.833], [11.32, 2.222, 25.891], [8.846, 5.869, 15.261], [8.88, 5.718, 25.944], [3.621, 9.223, 25.946], [11.273, 7.475, 23.935], [10.024, 7.471, 25.521], [5.996, 1.74, 18.453], [7.438, 9.219, 24.421], [2.042, 2.136, 22.344], [10.025, 0.468, 25.523], [1.409, 7.988, 19.947], [8.551, 3.966, 24.132], [6.876, 7.434, 20.363], [9.253, 2.094, 18.567], [4.772, 0.471, 25.522], [6.024, 0.47, 23.937], [8.553, 0.467, 24.135], [3.014, 9.266, 20.302], [6.024, 7.469, 23.934], [4.772, 7.472, 25.518], [4.774, 3.972, 25.523], [11.151, 0.536, 21.864], [7.42, 3.691, 19.685], [6.569, 3.332, 16.416], [2.188, 5.724, 24.415], [8.488, 9.106, 20.794], [7.018, 5.5, 22.151], [7.438, 5.718, 24.42], [8.552, 7.471, 24.133], [6.024, 3.97, 23.938], [11.275, 0.471, 23.936], [2.029, 9.201, 22.197], [11.321, 5.723, 25.888], [5.405, 6.861, 18.854], [9.971, 9.263, 22.135], [4.873, 2.308, 21.617], [3.302, 7.475, 24.127], [3.303, 0.474, 24.13], [4.166, 7.563, 20.258], [7.437, 2.217, 24.422], [8.777, 2.45, 20.665], [2.185, 9.224, 24.416], [10.1, 2.241, 22.182], [5.872, 0.668, 21.814], [11.316, 9.224, 25.891], [2.188, 2.223, 24.418], [3.627, 2.223, 25.947], [6.896, -0.148, 19.97], [1.665, 0.316, 20.003], [1.491, 5.755, 22.29], [5.416, 5.009, 19.89], [6.063, 9.219, 25.889], [10.025, 3.968, 25.519], [6.069, 2.219, 25.895], [6.07, 5.723, 25.894], [8.873, 9.22, 25.954], [3.303, 3.973, 24.132], [4.416, 6.001, 22.377], [0.996, 3.803, 21.804], [11.274, 3.969, 23.933], [7.656, 6.849, 16.558], [5.947, 3.613, 18.309], [7.227, 8.247, 14.999], [9.246, 4.348, 13.181], [2.065, 4.775, 16.794], [8.854, 6.184, 18.45], [9.461, 7.069, 20.898], [3.297, 9.774, 14.698], [2.882, 4.242, 20.571], [3.663, 8.437, 15.786], [3.926, 6.54, 17.607], [1.473, 9.88, 15.357], [4.57, 9.571, 21.67], [2.569, 6.544, 16.39], [6.993, 9.938, 14.509], [3.451, 2.159, 12.757], [10.583, -0.079, 17.383], [1.707, 2.319, 17.68], [6.48, 8.29, 17.806], [10.223, 9.311, 15.659], [5.896, 4.205, 14.896], [5.151, 10.085, 14.044], [0.96, 5.57, 19.048], [6.026, -0.209, 18.175], [10.799, 1.159, 18.657], [1.677, 2.833, 14.746], [10.234, 7.924, 14.323], [4.019, 3.556, 18.05], [6.167, 5.93, 15.154], [5.566, 3.737, 13.001], [2.073, 4.097, 18.945], [9.513, 4.376, 21.078], [3.002, 4.517, 13.127], [9.326, 8.023, 16.83], [6.505, 0.063, 16.356], [6.548, 5.53, 17.738], [9.544, 6.282, 13.573], [8.929, -0.058, 15.054], [9.616, 0.532, 20.405], [2.858, 2.724, 16.195], [1.209, 7.577, 17.117], [4.296, 9.936, 18.698], [10.374, 7.329, 18.578]]}, "run_times": ["melt and quench of 2 cells with the learned potential PET-MAD, 64 runs (186 atoms): 3,165 to 6,610 s each on 4 vCPUs (AMD EPYC, Intel Xeon).", "r²SCAN relaxation, 128 runs (186 atoms): 113 to 1,153 s each on 16 vCPUs (AMD EPYC, Intel Xeon).", "HSE06 single point, 4 runs (186 atoms): 591 to 1,228 s each on 16 vCPUs (AMD EPYC, Intel Xeon)."]}